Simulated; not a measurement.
{"material": "amorphous SiO₂/largely crystalline HfO₂ with an oxide layer of 75% P and 25% Pa", "family": "dipole layers between amorphous silica and largely crystalline hafnia", "design": {"dopant": "P", "codopant": "Pa", "share": 25}, "added_cations_1e14_per_cm2": {"P": 5.44, "Pa": 1.81}, "method": "Learned potentials made this structure. NEP89 quenched the two films, and PET-MAD relaxed them, and then, with every mass set to 25 u, melted the middle of the stack at 5000 K, held it at 3200 K for 4.5 ps, cooled it to 1400 K in 9 ps and then to 100 K, and relaxed it. r²SCAN at 500 eV (PAW, Γ point, dipole correction) then relaxed it for up to 12 steps, towards 0.12 eV/Å. Atoms tagged 0 stayed where the potentials put them, and those tagged 2 moved as one body. The undoped stacks' and crystalline oxides' values were calculated beforehand in the DFT code, with the same PAW files. A threshold shift is the vacuum step of a blank, which is the same stack with a layer of HfO₂, less this stack's. In trials with P alone, no chain of bonds joined the silica to the hafnia in 3 of 16 cells. The shift of such a cell is that of two separate faces with the oxide between them, and not of a bonded gate stack.", "check_against_measurements": "This method missed its check: for six elements, differences between mean shifts were 0.32 V off, where 0.25 was allowed and predicting no change gives 0.44. That supports a large change's direction, and not its size. The other quantities are unchecked. No measured shift was compared for P. No measured shift was compared for Pa.", "limits": "There is no silicon channel, gate metal or fixed charge, and the layer was put at the interface by hand. The potentials have no explicit long-range electrostatics. PET-MAD's energies favour large dipoles more than r²SCAN's do, so it probably exaggerates differences between layers. The slab's free faces can set its gap. The melt's height is fixed by an assumed volume for each oxide, which the added thickness mostly repeats.", "note": "This is one small glass. Its step scatters from glass to glass by 0.6 to 1.2 V, depending on the layer, so only the mean of many is a prediction. A state's shares are as the DFT code divides it among the atoms, and another division would give other shares.", "zero_of_the_shifts": "The blank only adds HfO₂ to HfO₂, which should shift nothing, yet its vacuum step lies 0.26 ± 0.05 V from that of the stack with no layer, for an unknown cause. So the zero of these shifts is unsure by about that much, and those from the blank were mostly more negative than the measured ones.", "threshold_shift_of_all_cells_V": {"mean": -0.594, "standard_error": 0.094, "cells": 126, "mean_from_the_stack_with_no_layer": -0.326}, "r2SCAN": {"vacuum_step_hafnia_less_silica_eV": 1.168, "slab_gap_eV": 2.665, "highest_filled_state_shares": {"O": 0.95, "Si": 0.0, "Hf": 0.01, "P": 0.03, "Pa": 0.0}, "lowest_empty_state_shares": {"O": 0.65, "Si": 0.28, "Hf": 0.0, "P": 0.0, "Pa": 0.06}, "threshold_shift_V": -2.87, "largest_force_left_eV_per_angstrom": 0.082, "dopants": {"P": {"effective_coordination_number": 3.91, "oxygen_bond_angstrom": 1.536, "share_of_its_oxygens_on_Si": 0.21, "share_of_its_oxygens_on_Hf": 0.5}, "Pa": {"effective_coordination_number": 4.91, "oxygen_bond_angstrom": 2.136, "share_of_its_oxygens_on_Si": 0.18, "share_of_its_oxygens_on_Hf": 0.36}}, "Si_O_Si_bridges": 44, "oxygens_on_one_Si": 7, "O_O_bonds": 0}, "structure_from_the_learned_potentials": {"cell_angstrom": [10.5, 10.5, 30.0], "elements": "O O O O O Si Si Si Si O Si Si O O O O O O O O Si Si O O Si Si O O O O Si O O Si Si O O Si O O Si Si Si Si O Si O O O O O O Si Si O O O Si O O O O O Si O O O O O Si O O Hf O Hf Hf Hf Hf O O O O O O O O O O O Hf O O O O O O O O O O O O O O Hf Hf Hf O O O O O Hf Hf Hf O O O O O Hf Hf Hf Hf Hf Hf O Hf O Hf Hf O O O O O Hf Hf O O Hf O O O O O P O O P O P Pa O O P O O Pa O O O O P O O O P O O O O", "tags": "0110100111100100111001010110001111000011111110111000011100000000001110012211112111212112212221211212122112122121212112121221222211221111212221121111111111111111111111111111", "positions_angstrom": [[1.5, 6.109, 8.535], [0.273, 2.591, 11.143], [5.871, 8.936, 13.424], [9.453, 1.032, 5.208], [9.003, 7.28, 12.111], [4.208, 8.184, 6.213], [9.647, 2.476, 6.003], [8.351, 6.229, 13.182], [0.077, 7.348, 11.646], [3.2, 9.477, 10.278], [7.855, 4.831, 9.386], [3.072, 6.487, 8.402], [7.533, 4.379, 7.904], [7.865, 4.768, 12.584], [8.498, 3.562, 5.59], [2.8, 2.696, 7.527], [2.116, 1.648, 9.691], [8.139, 3.447, 10.354], [0.555, 5.833, 12.196], [9.347, 2.106, 7.566], [7.524, 4.675, 6.318], [7.415, 3.34, 11.999], [7.769, 8.031, 7.647], [3.025, 2.66, 11.904], [6.704, 9.218, 7.677], [10.479, 6.583, 8.815], [7.782, 7.212, 17.023], [3.265, 4.152, 5.443], [8.193, 6.123, 5.934], [9.105, 8.671, 5.407], [1.778, 1.887, 11.23], [3.451, 9.447, 12.865], [9.131, 0.889, 9.754], [4.901, 10.173, 12.898], [9.963, 10.041, 5.72], [0.976, 9.902, 5.2], [5.645, 8.907, 6.492], [2.952, 1.328, 8.392], [5.284, 0.047, 11.314], [1.546, 6.256, 14.426], [5.077, 5.992, 10.757], [2.336, 9.522, 11.722], [9.28, 2.101, 10.817], [4.343, 3.484, 12.474], [9.314, 5.529, 9.306], [2.338, 2.895, 5.971], [8.396, 2.043, 12.189], [3.924, 6.61, 9.805], [6.517, 5.492, 10.046], [3.351, 7.867, 7.566], [0.69, 3.065, 5.838], [9.98, 10.101, 7.342], [4.397, 5.188, 6.081], [4.697, 10.089, 9.846], [5.819, 9.16, 9.089], [5.879, 2.957, 12.014], [5.934, 4.643, 5.878], [2.359, 10.478, 5.815], [3.961, 5.355, 7.65], [3.424, 9.337, 5.393], [2.252, 0.192, 7.447], [2.692, 1.472, 5.221], [4.458, 0.77, 8.656], [8.807, 7.499, 6.54], [10.143, 7.243, 7.403], [4.354, 6.725, 5.466], [0.034, 7.592, 10.05], [4.333, 4.852, 11.591], [4.962, 0.864, 13.929], [9.003, 0.622, 8.123], [7.481, 0.161, 7.694], [1.238, 8.378, 12.042], [4.052, 5.021, 24.371], [5.202, 3.27, 24.796], [7.906, 8.429, 20.597], [5.304, 6.482, 19.201], [0.429, 6.61, 19.17], [0.297, 10.26, 18.942], [10.452, 3.28, 24.8], [3.864, 8.513, 18.505], [6.924, 3.379, 21.241], [1.76, 1.324, 19.054], [2.76, 3.278, 24.747], [4.071, 10.097, 20.834], [5.522, 5.021, 22.982], [0.167, 10.424, 16.979], [9.264, 6.783, 20.456], [5.521, 8.523, 22.979], [10.448, 10.279, 24.795], [8.015, 1.726, 20.655], [8.007, 10.277, 24.745], [8.049, 8.527, 22.788], [5.523, 1.524, 22.977], [4.606, 1.857, 19.426], [2.757, 10.275, 24.742], [8.945, 9.256, 19.03], [4.532, 4.709, 19.805], [2.801, 1.53, 22.787], [2.561, 3.676, 16.206], [2.799, 8.528, 22.783], [7.08, 2.254, 18.95], [5.199, 10.274, 24.792], [5.197, 6.772, 24.794], [9.393, 3.634, 20.432], [7.212, 9.116, 17.506], [1.387, 10.28, 23.269], [3.048, 1.245, 20.638], [8.05, 5.026, 22.79], [10.448, 6.776, 24.796], [3.108, 8.23, 16.107], [8.005, 6.78, 24.745], [6.516, 8.187, 19.218], [6.641, 3.274, 23.27], [0.51, 2.975, 19.386], [1.391, 3.28, 23.271], [9.788, 1.244, 19.88], [6.757, 6.673, 21.176], [8.052, 1.529, 22.789], [7.272, 10.358, 21.113], [8.009, 3.277, 24.747], [2.888, 5.099, 20.724], [4.05, 8.523, 24.368], [9.3, 8.526, 24.373], [8.02, 5.063, 20.659], [6.637, 6.773, 23.271], [9.303, 5.026, 24.374], [2.756, 6.778, 24.738], [4.055, 1.523, 24.371], [1.537, 6.767, 21.092], [0.659, 2.74, 15.651], [6.638, 10.275, 23.27], [0.272, 8.528, 22.983], [3.99, 6.958, 20.661], [1.968, 3.145, 21.099], [1.224, 8.489, 19.161], [1.62, 6.367, 17.402], [9.304, 1.529, 24.374], [2.844, 8.601, 20.548], [0.273, 1.532, 22.984], [2.801, 5.023, 22.785], [1.386, 6.777, 23.267], [1.384, 4.848, 19.378], [1.531, 0.426, 11.846], [0.271, 5.028, 22.981], [3.62, 0.04, 16.89], [5.403, 2.333, 17.095], [8.089, 5.744, 17.407], [7.057, 6.88, 13.861], [5.446, 8.808, 16.558], [5.665, 7.405, 13.384], [9.792, 1.36, 15.161], [5.766, 1.648, 18.441], [3.87, 1.934, 15.599], [6.086, 0.179, 18.234], [8.313, 10.177, 16.244], [9.751, 10.38, 15.675], [5.596, 7.126, 11.82], [7.187, 5.461, 18.756], [3.071, 6.008, 16.113], [1.507, 10.258, 21.104], [0.119, 3.003, 17.487], [10.139, 9.363, 14.684], [4.576, 6.766, 14.132], [0.482, 5.474, 13.748], [4.668, 6.009, 17.364], [4.276, 3.602, 14.045], [0.518, 3.98, 13.96], [3.997, 9.055, 17.047], [7.86, 4.755, 16.344], [9.517, 5.737, 18.011], [9.563, 5.953, 14.221], [2.039, 1.482, 14.904]]}, "structure_after_r2SCAN": {"cell_angstrom": [10.5, 10.5, 30.0], "elements": "O O O O O Si Si Si Si O Si Si O O O O O O O O Si Si O O Si Si O O O O Si O O Si Si O O Si O O Si Si Si Si O Si O O O O O O Si Si O O O Si O O O O O Si O O O O O Si O O Hf O Hf Hf Hf Hf O O O O O O O O O O O Hf O O O O O O O O O O O O O O Hf Hf Hf O O O O O Hf Hf Hf O O O O O Hf Hf Hf Hf Hf Hf O Hf O Hf Hf O O O O O Hf Hf O O Hf O O O O O P O O P O P Pa O O P O O Pa O O O O P O O O P O O O O", "tags": "0110100111100100111001010110001111000011111110111000011100000000001110012211112111212112212221211212122112122121212112121221222211221111212221121111111111111111111111111111", "positions_angstrom": [[1.5, 6.109, 8.535], [0.331, 2.592, 11.123], [6.068, 9.007, 13.303], [9.453, 1.032, 5.208], [9.123, 7.322, 12.073], [4.208, 8.184, 6.213], [9.647, 2.476, 6.003], [8.529, 6.24, 13.153], [0.181, 7.409, 11.58], [3.261, 9.511, 10.284], [7.901, 4.834, 9.378], [3.072, 6.487, 8.402], [7.533, 4.379, 7.904], [7.999, 4.797, 12.537], [8.498, 3.562, 5.59], [2.8, 2.696, 7.527], [2.118, 1.638, 9.683], [8.221, 3.46, 10.325], [0.67, 5.854, 11.985], [9.347, 2.106, 7.566], [7.524, 4.675, 6.318], [7.502, 3.373, 11.982], [7.769, 8.031, 7.647], [3.122, 2.735, 11.816], [6.704, 9.218, 7.677], [10.494, 6.617, 8.822], [8.242, 7.066, 16.656], [3.265, 4.152, 5.443], [8.193, 6.123, 5.934], [9.105, 8.671, 5.407], [1.852, 1.92, 11.235], [3.617, 9.495, 12.845], [9.167, 0.889, 9.746], [5.061, 10.237, 12.824], [9.963, 10.041, 5.72], [0.976, 9.902, 5.2], [5.645, 8.907, 6.492], [2.952, 1.328, 8.392], [5.395, 0.099, 11.234], [1.837, 6.174, 14.148], [5.154, 6.06, 10.704], [2.449, 9.567, 11.758], [9.342, 2.1, 10.814], [4.439, 3.563, 12.4], [9.347, 5.547, 9.291], [2.338, 2.895, 5.971], [8.448, 2.059, 12.173], [3.977, 6.658, 9.763], [6.565, 5.503, 9.994], [3.351, 7.867, 7.566], [0.69, 3.065, 5.838], [9.98, 10.101, 7.342], [4.397, 5.188, 6.081], [4.735, 10.104, 9.832], [5.822, 9.146, 9.064], [5.962, 3.04, 11.899], [5.934, 4.643, 5.878], [2.359, 10.478, 5.815], [3.961, 5.355, 7.65], [3.424, 9.337, 5.393], [2.252, 0.192, 7.447], [2.692, 1.472, 5.221], [4.458, 0.77, 8.656], [8.807, 7.499, 6.54], [10.143, 7.243, 7.403], [4.354, 6.725, 5.466], [0.045, 7.692, 9.989], [4.4, 4.944, 11.545], [5.17, 0.981, 13.776], [9.003, 0.622, 8.123], [7.481, 0.161, 7.694], [1.392, 8.376, 11.945], [4.584, 4.944, 24.015], [5.734, 3.193, 24.44], [8.39, 8.349, 20.24], [5.792, 6.375, 18.876], [0.896, 6.548, 18.857], [0.794, 10.187, 18.572], [10.984, 3.203, 24.444], [4.352, 8.507, 18.219], [7.431, 3.301, 20.876], [2.28, 1.257, 18.677], [3.292, 3.201, 24.39], [4.581, 10.022, 20.509], [6.054, 4.945, 22.626], [0.618, 10.326, 16.599], [9.748, 6.718, 20.118], [6.053, 8.446, 22.623], [10.98, 10.202, 24.438], [8.542, 1.647, 20.324], [8.538, 10.2, 24.389], [8.58, 8.45, 22.432], [6.055, 1.448, 22.621], [5.178, 1.739, 19.104], [3.289, 10.198, 24.386], [9.428, 9.161, 18.638], [5.008, 4.603, 19.443], [3.333, 1.453, 22.431], [2.814, 3.667, 16.037], [3.331, 8.452, 22.426], [7.636, 2.195, 18.585], [5.731, 10.197, 24.436], [5.729, 6.695, 24.438], [9.913, 3.538, 20.147], [7.721, 8.992, 17.15], [1.919, 10.203, 22.913], [3.572, 1.163, 20.295], [8.582, 4.949, 22.434], [10.98, 6.699, 24.44], [3.528, 8.187, 15.869], [8.537, 6.703, 24.389], [7.008, 8.095, 18.849], [7.172, 3.197, 22.914], [1.009, 2.893, 19.096], [1.922, 3.203, 22.915], [10.318, 1.139, 19.576], [7.252, 6.577, 20.802], [8.584, 1.452, 22.433], [7.788, 10.282, 20.738], [8.541, 3.2, 24.391], [3.373, 5.014, 20.369], [4.582, 8.446, 24.012], [9.832, 8.45, 24.017], [8.528, 4.97, 20.322], [7.168, 6.696, 22.914], [9.835, 4.949, 24.018], [3.288, 6.702, 24.382], [4.587, 1.446, 24.014], [2.034, 6.682, 20.731], [0.933, 2.723, 15.417], [7.17, 10.198, 22.914], [0.803, 8.452, 22.627], [4.482, 6.864, 20.305], [2.48, 3.065, 20.734], [1.699, 8.427, 18.847], [1.924, 6.404, 17.023], [9.836, 1.452, 24.018], [3.35, 8.531, 20.221], [0.805, 1.455, 22.627], [3.333, 4.947, 22.429], [1.917, 6.701, 22.911], [1.871, 4.78, 18.997], [1.658, 0.474, 11.891], [0.803, 4.951, 22.625], [4.144, -0.011, 16.586], [5.868, 2.312, 16.792], [8.554, 5.61, 17.081], [7.225, 6.931, 13.778], [5.909, 8.7, 16.24], [5.867, 7.48, 13.246], [10.17, 1.291, 14.834], [6.324, 1.582, 18.103], [4.161, 1.974, 15.535], [6.674, 0.138, 17.797], [8.806, 9.937, 15.773], [10.238, 10.287, 15.281], [5.785, 7.216, 11.68], [7.636, 5.332, 18.402], [3.405, 5.97, 15.828], [2.034, 10.204, 20.734], [0.409, 2.854, 17.24], [10.722, 9.368, 14.234], [4.75, 6.804, 13.914], [0.699, 5.455, 13.53], [5.002, 5.992, 17.056], [4.434, 3.718, 13.961], [0.708, 3.957, 13.704], [4.48, 8.988, 16.759], [8.343, 4.62, 16.007], [9.964, 5.605, 17.714], [9.821, 5.969, 14.092], [2.379, 1.462, 14.808]]}, "run_times": ["melt and quench of 2 cells with the learned potential PET-MAD, 64 runs (172 atoms): 2,131 to 17,304 s each on 4 vCPUs (AMD EPYC, Intel Xeon).", "r²SCAN relaxation, 128 runs (172 atoms): 285 to 2,963 s each on 16 vCPUs (AMD EPYC, Intel Xeon).", "HSE06 single point, 4 runs (172 atoms): 396 to 627 s each on 16 vCPUs (AMD EPYC)."]}